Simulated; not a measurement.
{"formula": "C7H14ClNO2", "space_group": "P2_1/m", "property": "Bader charges", "method": {"name": "r²SCAN+rVV10, with Bader's analysis of the density", "program": "our DFT code", "known_error": "In our tests on over 100 crystals, our DFT code's and VASP's mean charges of an element differed by 0.01 e in the median, and by about 0.3 e at most, in perchlorates, where our DFT code's match a calculation with all the electrons."}, "notes": ["Sites are numbered by element in the order of the structure's list, and are given only where an element's atoms differ by 0.05 e or more.", "A Bader charge is not an oxidation state: in a salt it's usually smaller, and in an alloy it also counts how the atoms share the space.", "Our own script averages the atoms' charges, and gives any maximum of the density on a bond between two like atoms of a non-metal or metalloid to those atoms.", "The remaining notes are on the crystal's structure and ground state.", "In a crystal of molecules, the gap in r²SCAN+rVV10 was typically 35 to 45% narrower than by G₀W₀ in our tests."], "values": {"mean_charges_e": {"C": 0.29, "H": 0.16, "O": -1.23, "N": -1.12, "Cl": -0.76}, "charges_of_unlike_sites_e": {"C1": 0.01, "C2": 1.71, "C3": 0.29, "C4": 0.01, "C5": 0.01, "H1": 0.01, "H2": -0.01, "H3": 0.48, "H4": 0.62, "H5": 0.02, "H6": 0.04, "H7": 0.0, "H8": 0.04, "H9": 0.48}, "mean_basin_volumes_Å3": {"C": 7.4, "H": 5.1, "O": 17.9, "N": 11.8, "Cl": 34.0}}, "structure": {"cell": {"a": 7.083, "b": 6.286, "c": 9.316, "beta": 95.53}, "sites": [["C", "2e", 0.0688, 0.25, 0.171], ["C", "2e", 0.6205, 0.25, 0.4567], ["C", "2e", 0.7173, 0.25, 0.3175], ["C", "4f", 0.0532, 0.5507, 0.8263], ["C", "4f", 0.1631, 0.5487, 0.6935], ["H", "2e", 0.1725, 0.25, 0.2665], ["H", "2e", 0.1473, 0.25, 0.0755], ["H", "2e", 0.6096, 0.25, 0.096], ["H", "2e", 0.6797, 0.25, 0.6611], ["H", "4f", 0.0357, 0.591, 0.1746], ["H", "4f", 0.063, 0.5435, 0.5969], ["H", "4f", 0.1505, 0.5421, 0.9251], ["H", "4f", 0.2549, 0.0904, 0.6912], ["H", "4f", 0.4775, 0.1156, 0.2011], ["O", "2e", 0.4494, 0.25, 0.4593], ["O", "2e", 0.7459, 0.25, 0.5712], ["N", "2e", 0.5601, 0.25, 0.197], ["Cl", "2e", 0.5815, 0.25, 0.8569]], "relaxed_in": "r²SCAN+rVV10", "starting_structure": "a measured one from the Crystallography Open Database"}, "ground_state": {"method": "r²SCAN+rVV10", "program": "our DFT code", "energy_above_hull_meV_per_atom": 93, "magnetic_order": "none"}, "notes_on_the_results": {"notes": ["The remaining notes are on the crystal's structure and ground state.", "Its volume ends 6% smaller than in the measured structure from which it began. The calculation leaves out thermal and zero-point expansion."]}, "run_times": {"this_property": ["Our DFT code, r²SCAN+rVV10 single point with Bader charges (50 atoms, 96 k-points): 20 s on 16 vCPUs (AMD EPYC)."]}}